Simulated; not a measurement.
{"formula": "LiAg2Br2Cl", "space_group": "Cmc2_1", "property": "relaxed structure and formation energy", "method": {"name": "r²SCAN+rVV10", "program": "dft"}, "notes": ["A learned potential took the relaxation's first steps, and DFT finished it. No distortion of lower symmetry was looked for, except any that an order of spins or orbitals brings, so the crystal may be unstable against one.", "The hull is built from a list of measured and predicted phases of these elements, in the same method. Most of those were relaxed by a learned potential and then loosely by DFT, which in a few left the potential's cell as it was.", "In our tests the cohesive energies of 22 transition metals missed by 0.4 eV per atom on average, and a compound carries its elements' errors in proportion.", "The formation energy is relative to bcc Li, fcc Ag, solid Br₂ and Cl₂ molecules.", "Our list of phases has no other structure of this formula, so none was compared.", "r²SCAN+rVV10 puts Cu's and Ag's filled d levels too high, so such a compound's gap is typically 1 to 2 eV too narrow, and can close."], "values": {"formation_energy_eV_per_atom": -0.918, "energy_above_hull_meV_per_atom": 81, "cohesive_energy_eV_per_atom": 2.96, "band_gap_eV": 2.43, "gap_is_direct": true, "least_direct_gap_eV": 2.43, "density_g_per_cm3": 4.43, "volume_Å3_per_atom": 26.14, "magnetic_order": "none", "dimensions_of_bonding": 3, "is_polar": true, "nearest_neighbours_Å": {"Li–Cl": 2.32, "Li–Br": 2.5, "Ag–Cl": 2.57}, "neighbours": {"Li": "2 Cl at 2.32 and 2.33 Å and 2 Br at 2.50 Å [LiCl₂Br₂ tetrahedron, angles 106 to 114°]", "Ag": "1 Cl at 2.57 Å and 3 Br (1 at 2.67, 1 at 2.69 and 1 at 2.72 Å) [AgClBr₃ tetrahedron, angles 103 to 117°]", "Br": "1 Li at 2.50 Å and 3 Ag (1 at 2.67, 1 at 2.69 and 1 at 2.72 Å)", "Cl": "2 Li at 2.32 and 2.33 Å (118° apart) and 2 Ag at 2.57 Å"}, "shortest_distances_of_other_pairs_Å": {"Li–Ag": 3.95, "Li–Li": 3.98}, "lowest_mixture_of_other_formulas": [{"formula": "AgBr", "space_group": "Fm-3m", "share_of_atoms": 0.667, "formation_energy_eV_per_atom": -0.436, "structure_is_from": "the Materials Project"}, {"formula": "LiCl", "space_group": "Fm-3m", "share_of_atoms": 0.333, "formation_energy_eV_per_atom": -2.126, "structure_is_from": "the Materials Project"}], "energy_above_that_mixture_meV_per_atom": 81}, "structure": {"cell": {"a": 12.759, "b": 7.376, "c": 6.665}, "sites": [["Li", "4a", 0, 0.1474, 0], ["Ag", "8b", 0.1568, 0.3259, 0.4715], ["Br", "8b", 0.1563, 0.3211, 0.8798], ["Cl", "4a", 0, 0.1366, 0.3485]], "relaxed_in": "r²SCAN+rVV10", "before_relaxation": {"source": "a calculated one from the Alexandria database", "space_group": "Cmc2_1", "cell": {"a": 12.919, "b": 7.42, "c": 6.949}, "sites": [["Li", "4a", 0, 0.1445, 0], ["Ag", "8b", 0.1588, 0.3264, 0.4763], ["Br", "8b", 0.1564, 0.3209, 0.8704], ["Cl", "4a", 0, 0.142, 0.3439]]}}, "notes_on_the_results": {"notes": ["Through its 2 Br and 2 Cl, Li shares corners with 2 Li (Li–Cl–Li 118°) and 10 Ag. Through its 3 Br and 1 Cl, Ag shares corners with 5 Li and 7 Ag (Ag–Cl/Br–Ag 102 to 110°).", "No moments survive from a start with parallel spins.", "The band gap is direct, at Γ."], "on_the_method": {"known_error": "On compounds with a large volume per atom in our tests, it missed measured formation enthalpies by 0.06 eV per atom and volumes by 1.7% on average. Its competing phases and elements may have used any of our builds. Put on one zero, their energies agreed within 0.13 meV per atom in nine of ten, but about one magnetic run in fifty ended in another state."}}, "run_times": {"relaxation_and_ground_state": ["The learned potential PET-MAD, first guess at the structure, which DFT may not use (12 atoms): 14 s on 4 vCPUs (AMD EPYC).", "r²SCAN+rVV10 single point, 2 runs (12 atoms): 27 s (36 k-points, spin-polarised) and 40 s (120 k-points) on 4 vCPUs (Intel Xeon).", "r²SCAN+rVV10 relaxation (12 atoms, 36 k-points, 7 steps): 6 s on 16 vCPUs (AMD EPYC).", "r²SCAN+rVV10 single point with band energies (12 atoms, 36 k-points, bands at 55 k-points): 12 s on 16 vCPUs (Intel Xeon).", "r²SCAN+rVV10 single point with band energies (12 atoms, 36 k-points, bands at 4 k-points): 19 s on 4 vCPUs (Intel Xeon).", "Together these used 11 vCPU-minutes."]}}